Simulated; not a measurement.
{"formula": "Pb4O(BO3)(PO4)", "space_group": "P2_1/c", "property": "point defect", "of": {"defect": "N on O's site", "site": ["O", "4e", 0.2098, 0.7202, 0.1639]}, "method": {"name": "DD-RSH-CAM supercell at one k-point, with the atoms held where r²SCAN left them after a search in PBEsol, and corrected for its size", "program": "VASP 6.6.1, with our DFT code for the band gap and the permittivities, and pydefect 0.10.1 for the correction", "known_error": "Four deep acceptors' levels were 0.4 to 1.2 eV deeper than measured."}, "notes": ["Each charge's spin was chosen at a k-point that splits degenerate levels, and in PBEsol unless another came close there, so a higher one may be the true one. Only the nearest neighbours are listed, so longer bonds may be left out.", "In our tests on nine oxides of Zn, Cd or main-group metals, DD-RSH-CAM's gap was always wider than the measured one, by 0.7 eV on average. So this gap may be too wide, and levels may lie nearer one edge or both than is given.", "The remaining notes are on the crystal's structure and ground state.", "The gap in r²SCAN is typically 20 to 30% too narrow, by our tests.", "With spin–orbit coupling a gap in r²SCAN is usually too narrow, so it needn't be nearer the real one than the gap without."], "caution": "Some of these results are doubtful; see the notes after them.", "values": {"host_band_gap_eV": 4.81, "stable_charges": null, "transition_levels": [{"charges": "+3/0", "above_valence_band_eV": 1.7, "below_conduction_band_eV": 3.1}, {"charges": "0/-1", "above_valence_band_eV": 1.86, "below_conduction_band_eV": 2.95}, {"charges": "-1/-3", "above_valence_band_eV": null, "below_conduction_band_eV": null}]}, "structure": {"cell": {"a": 10.202, "b": 7.029, "c": 13.004, "beta": 112.93}, "sites": [["Pb", "4e", 0.0465, 0.1966, 0.4247], ["Pb", "4e", 0.2594, 0.0086, 0.7938], ["Pb", "4e", 0.2724, 0.5085, 0.7688], ["Pb", "4e", 0.3662, 0.7278, 0.0674], ["B", "4e", 0.0398, 0.7396, 0.3585], ["P", "4e", 0.3974, 0.2503, 0.1031], ["O", "4e", 0.0251, 0.126, 0.5983], ["O", "4e", 0.0347, 0.0973, 0.2123], ["O", "4e", 0.1851, 0.7484, 0.8859], ["O", "4e", 0.2098, 0.7202, 0.1639], ["O", "4e", 0.2941, 0.0821, 0.0917], ["O", "4e", 0.3242, 0.1093, 0.5055], ["O", "4e", 0.4323, 0.1417, 0.7141], ["O", "4e", 0.4627, 0.6767, 0.4022]], "relaxed_in": "r²SCAN", "starting_structure": "a measured one from the Crystallography Open Database"}, "ground_state": {"method": "r²SCAN", "program": "our DFT code", "energy_above_hull_meV_per_atom": 0, "magnetic_order": "none"}, "notes_on_the_results": {"notes": ["Charges from +3 to −3 were calculated, in a supercell of 112 atoms whose images lie 12.4 Å apart. There, at one mean-value k-point, away from Γ, VASP relaxed 27 defect structures with PBEsol, and then, with r²SCAN, the best at each charge that the defect held. A relaxation stops, often at its first step in the second functional, once it is predicted to gain under 4 meV more in the first or 8 meV in the second, and that gain is counted. One that runs out of steps may have up to 50 meV left. The size correction (after Kumagai and Oba) uses a static permittivity of 20 to 33 by axis. Of three sites it is on the one that is lowest at a charge of −1, by 0.00 and 0.03 eV in PBEsol. Its other charges were started only there, and on another site its levels may differ. Of the eight sites that O has, only three were calculated.", "VASP then ran DD-RSH-CAM on eight of the defect's structures and on the perfect cell, with the atoms held. Those are the states that were stable in r²SCAN or might become so, and the hybrid hasn't tested any other charge. The valence-band top is the perfect cell's highest level, moved by r²SCAN's step from its k-point to the true top, and the gap of 4.8 eV is DD-RSH-CAM's by our DFT code. These values leave out spin–orbit coupling, which narrows the ground state's gap by 0.23 eV. DD-RSH-CAM's share of exact exchange falls from 100% at short range to 22% at long range, which is the inverse of the crystal's electronic permittivity, and is half way between at 0.4 Å.", "The study in r²SCAN has these doubts. At a charge of −3, but for the move of the conduction-band bottom to HSE06's, electrons are bound hardly more deeply than in the perfect crystal, if at all, and may lie on the host. So that charge isn't counted. Whether a charge more negative than −1 is stable isn't known, since that turns on an energy that this method can't give. The hybrid ran only on its structures, so a level beside a charge of −3 isn't settled here either.", "As the Fermi level rises through the gap, the defect's charge seems to go from +3 to 0, then −1, then −3. (+3/0) lies 1.70 eV above the valence-band top and 3.10 eV below the conduction-band bottom. It takes more than one electron at once (negative U), and there the charge +2 lies 0.46 eV higher and +1 lies 0.08 eV higher. (0/−1) lies 1.86 eV above the valence-band top and 2.95 eV below the conduction-band bottom. (−1/−3) isn't settled, and came out 4.04 eV above the valence-band top and 0.77 eV below the conduction-band bottom. It takes more than one electron at once (negative U), and there the charge −2 lies 0.35 eV higher.", "Counting from the valence-band top, the study from r²SCAN's energies, in HSE06's gap of 3.9 eV, has (+3/+1) at 0.86 eV; (+1/0) at 1.03 eV; (0/−1) at 1.24 eV; (−1/−3) at 3.40 eV. That puts (+3/+1) 3.05 eV, (+1/0) 2.88 eV, (0/−1) 2.67 eV and (−1/−3) 0.51 eV below HSE06's conduction-band bottom. Not all of that study's levels are settled.", "At a charge of −1, it has 4 Pb at 2.24 to 2.30 Å, where O had 4 Pb at 2.24 to 2.42 Å. At a charge of 0, with one unpaired electron and 58% of the atoms' spin on one N, it has 4 Pb at 2.29 to 2.35 Å, where O had 4 Pb at 2.24 to 2.42 Å. At a charge of −3, it has 4 Pb at 2.23 to 2.31 Å, where O had 4 Pb at 2.24 to 2.42 Å, and 2 Pb atoms have moved 0.8 to 0.9 Å off their sites. At a charge of +3, with two unpaired electrons and 68% of the atoms' spin on one N, it has 1 O at 1.29 Å, where O had 4 Pb at 2.24 to 2.42 Å (of which 4 Pb are now 2.61 to 4.18 Å away), and lies 1.7 Å off the site.", "At a charge of +3, DD-RSH-CAM leaves a force of 1.6 eV/Å, net of any in the perfect cell, on an atom, so that state might gain up to some tenths of an eV by relaxing.", "The remaining notes are on the crystal's structure and ground state.", "The ground state's band edges weren't searched for again with spin–orbit coupling, so its gap with that may be too wide."]}, "run_times": {"this_property": ["Our DFT code, r²SCAN DFPT permittivity and Born charges with their ground state (56 atoms, 12 k-points, further k-points of its own for the field's response): 81 s on 16 vCPUs (Intel Xeon).", "Our DFT code, RPA@r²SCAN dielectric matrix at one q-point with its ground state (56 atoms, 2 k-points, 3,583 empty bands, 100 eV screening cutoff): 18 min on 16 vCPUs (Intel Xeon).", "Our DFT code, DD-RSH-CAM single point (56 atoms, 9 k-points): 6.5 min on 32 vCPUs (Intel Xeon).", "Our DFT code, DD-RSH-CAM's screened stand-in single point with band energies (56 atoms, 9 k-points, bands at 1 k-point): 4.5 min on 32 vCPUs (Intel Xeon).", "Our DFT code, r²SCAN single point (56 atoms, 12 k-points): 13 s on 16 vCPUs (Intel Xeon).", "Our DFT code, HSE06 single point with band energies (56 atoms, 9 k-points, bands at 1 k-point): 5.0 min on 32 vCPUs (Intel Xeon).", "Our DFT code, r²SCAN single point with band energies (56 atoms, 24 k-points, bands at 4 k-points): 12 s on 16 vCPUs (AMD EPYC).", "Our DFT code, r²SCAN DFPT Γ-point phonons, permittivity and Born charges with their ground state (56 atoms, 12 k-points, further k-points of its own for the field's response): 3.5 min on 16 vCPUs (AMD EPYC).", "pydefect, finite-size charge corrections, 46 runs: 2 to 4 s each on 4 vCPUs, summing to 1.7 min.", "Its runs, timed or not, include those on the perfect crystal, and the semilocal search for the defect's structures."]}}